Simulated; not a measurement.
{"formula": "Rb4KPu3O12", "space_group": "I4/m", "property": "magnetic ground state among collinear orders", "method": {"name": "r²SCAN+U (U = 1 eV on Pu)", "program": "dft", "known_error": "Our tests don't give its error for the magnetic order of a compound of Np or Pu, and it can choose the wrong order, or give one to a crystal that really has none."}, "notes": ["The moments are spins alone, and a site's is that within a sphere whose radius is about 0.4 of its atom's shortest bond.", "A label such as Pu2 counts that element's sites, in the structure's order.", "The values with spin–orbit coupling rest on a further run, with no atom moved and the spins started along c. All the others leave it out. A small change in an actinide's spin doesn't show that the coupling matters little.", "The moments on plutonium are the spins alone, without the orbital moment, which opposes the spin and is usually as large or larger. The real moments on plutonium, and their order, may be quite different, or they may vanish.", "With spin–orbit coupling a gap in r²SCAN+U is usually too narrow, so it needn't be nearer the real one than the gap without.", "With a U, an order of the f orbitals can distort a crystal far more than it really does."], "caution": "Some of these results are doubtful; see the notes after them.", "values": {"magnetic_order": "ferromagnetic", "kind_of_order_is_decided_in_this_method": false, "net_moment_μB_per_formula_unit": 5.0, "magnetisation_T": 0.17, "site_moments_μB": {"Pu2": 1.76, "Pu1": 1.15, "O4": -0.09, "O1": -0.08, "O3": -0.1, "O2": -0.06}, "with_spin_orbit": {"sizes_of_spin_moments_μB": {"Pu": {"from": 1.09, "to": 1.59}}, "net_spin_moment_μB_per_formula_unit": 4.68}, "without_it_on_the_same_k_points": {"sizes_of_spin_moments_μB": {"Pu": {"from": 1.15, "to": 1.76}}, "net_spin_moment_μB_per_formula_unit": 5.0}, "list_of_orders": [{"order": "parallel spins", "energy_meV_per_magnetic_atom": 0}, {"order": "spins opposed in none of the Pu2–Pu2 pairs at 4.38 Å, half of the Pu1–Pu2 pairs at 4.38 Å and half of the Pu2–Pu2 pairs at 6.19 Å", "energy_meV_per_magnetic_atom": 0.4}, {"order": "spins opposed in none of the Pu2–Pu2 pairs at 4.38 Å, all of the Pu1–Pu2 pairs at 4.38 Å and none of the Pu2–Pu2 pairs at 6.19 Å", "energy_meV_per_magnetic_atom": 0.7}, {"order": "spins opposed in all of the Pu2–Pu2 pairs at 4.38 Å, all of the Pu1–Pu2 pairs at 4.38 Å and none of the Pu2–Pu2 pairs at 6.19 Å", "energy_meV_per_magnetic_atom": 5.9}]}, "structure": {"cell": {"a": 8.756, "c": 8.753}, "sites": [["Rb", "8f", 0.25, 0.25, 0.25], ["K", "2a", 0, 0, 0], ["Pu", "2b", 0, 0, 0.5], ["Pu", "4c", 0, 0.5, 0], ["O", "4d", 0, 0.5, 0.25], ["O", "4e", 0, 0, 0.2895], ["O", "8h", 0.005, 0.2917, 0], ["O", "8h", 0.2591, 0.5024, 0]], "relaxed_in": "r²SCAN+U (U = 1 eV on Pu)", "starting_structure": "a calculated one from the Alexandria database"}, "ground_state": {"method": "r²SCAN+U", "program": "dft", "energy_above_hull_meV_per_atom": 0}, "notes_on_the_results": {"notes": ["By their coarse meshes of k-points, the list's energies can be several meV off.", "The crystal's structure is within 0.1 Å of space group I4/mmm.", "The crystal's relaxation began in space group Im-3m with 20 atoms in the primitive cell, and didn't keep that symmetry.", "The magnetic order is undecided, since the lowest states are too close to rank with confidence. One of them has a net moment of 3.0 μB per formula unit, and the values are for another. The pairs that O bridges at over 140° are Pu–O–Pu at 4.38 Å (179 to 180°).", "This is the lowest state found from 11 collinear starts. The list's distances and energies, per Pu, are from rougher runs with fewer k-points, on the structure relaxed from parallel spins. With the two compared states relaxed and with the full k-points, the best other state (spins opposed in none of the Pu2–Pu2 pairs at 4.38 Å, all of Pu1–Pu2 at 4.38 Å and none of Pu2–Pu2 at 6.19 Å) lies within 0.1 meV per Pu of it. The gap depends on the order: in r²SCAN+U and on the same k-points, another state, with a net moment of 3.0 μB per formula unit, has a gap that is 0.06 eV wider. In the rougher runs, an opposed order at +0.7 meV per Pu has a gap in r²SCAN+U that is 0.14 eV wider than parallel spins'. The list leaves out further states, from +0.7 up.", "The electrons with a U may settle in several states, and this is the lowest that a search found in this cell. The orbitals with a U have less symmetry than the starting structure, and the atoms were free to follow. A run that starts from free atoms' orbitals, with high parallel spins, ends instead in a metal. That lies 11 meV per atom above the lowest state that a search of the orbitals finds, with both on a starting guess that a learned potential had relaxed and DFT hadn't."]}}